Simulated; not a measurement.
{"formula": "Rb3LiPa2S6", "space_group": "C2/m", "property": "relaxed structure and formation energy", "method": {"name": "r²SCAN+rVV10", "program": "dft", "known_error": "On compounds of Pa to Cm in our tests, with or without rVV10, it missed over 50 measured formation enthalpies by 0.07 to 0.08 eV per atom and 147 volumes by 2.2% on average. Its competing phases and elements may have used any of our builds. Put on one zero, their energies agreed within 0.13 meV per atom in nine of ten, but about one magnetic run in fifty ended in another state."}, "notes": ["A learned potential took the relaxation's first steps, and DFT finished it. No distortion of lower symmetry was looked for, except any that an order of spins or orbitals brings, so the crystal may be unstable against one.", "The values with spin–orbit coupling rest on a further run, with no atom moved and the spins started along c. All the others leave it out. With Pa to Cm we haven't tested the coupling's effect on the formation energy against measurement, and it can differ much between functionals and between programs.", "The hull is built from a list of measured and predicted phases of these elements, in the same method. Most of those were relaxed by a learned potential and then loosely by DFT, which in a few left the potential's cell as it was.", "In our tests the cohesive energies of Th to Cm missed by up to 1 eV per atom.", "A label such as Rb1 counts that element's sites, in the structure's order.", "The formation energy is relative to bcc Rb, bcc Li, tetragonal Pa and orthorhombic S₈.", "Our list of phases has no other structure of this formula, so none was compared.", "Few compounds of Pa have been made, so a missing competing phase is likelier than usual.", "A partly filled 5f shell has several states in r²SCAN, and a calculation can end in one that is up to 0.1 eV per atom above the lowest, with another gap and another ranking of the magnetic orders.", "The moments on protactinium are the spins alone, without the orbital moment, which opposes the spin and is usually as large or larger. The real moments on protactinium, and their order, may be quite different, or they may vanish.", "Protactinium has no stable isotope, so this crystal is radioactive.", "With spin–orbit coupling a gap in r²SCAN+rVV10 is usually too narrow, so it needn't be nearer the real one than the gap without.", "r²SCAN+rVV10 can choose the wrong magnetic order, or give one to a crystal that really has none."], "structure": {"cell": {"a": 7.109, "b": 12.33, "c": 7.926, "beta": 107.16}, "sites": [["Rb", "2a", 0, 0, 0], ["Rb", "4g", 0, 0.3417, 0], ["Li", "2d", 0, 0.5, 0.5], ["Pa", "4h", 0, 0.1672, 0.5], ["S", "4i", 0.2188, 0, 0.6909], ["S", "8j", 0.2393, 0.3258, 0.6967]], "relaxed_in": "r²SCAN+rVV10", "before_relaxation": {"source": "a calculated one from the Alexandria database", "space_group": "C2/m", "cell": {"a": 7.116, "b": 12.342, "c": 8.019, "beta": 107.05}, "sites": [["Rb", "2a", 0, 0, 0], ["Rb", "4g", 0, 0.3405, 0], ["Li", "2d", 0, 0.5, 0.5], ["Pa", "4h", 0, 0.1672, 0.5], ["S", "4i", 0.2152, 0, 0.6893], ["S", "8j", 0.2394, 0.3247, 0.6933]]}}, "values": {"formation_energy_eV_per_atom": -1.758, "energy_above_hull_meV_per_atom": 15, "cohesive_energy_eV_per_atom": 4.78, "band_gap_eV": 0.77, "gap_is_direct": false, "least_direct_gap_eV": 0.78, "density_g_per_cm3": 4.59, "volume_Å3_per_atom": 27.66, "magnetic_order": "antiferromagnetic", "kind_of_order_is_decided_in_this_method": true, "net_moment_μB_per_formula_unit": 0.0, "formation_energy_with_spin_orbit_eV_per_atom": -1.756, "band_gap_with_spin_orbit_eV": 0.61, "dimensions_of_bonding": 3, "is_polar": false, "nearest_neighbours_Å": {"Pa–S": 2.75, "Li–S": 2.84, "Rb–S": 3.27}, "neighbours": {"Rb1": "6 S (2 at 3.27 and 4 at 3.35 Å) [RbS₆ octahedron, angles 75 to 105°]", "Rb2": "6 S (2 at 3.29, 2 at 3.30 and 2 at 3.34 Å) [RbS₆ octahedron, angles 75 to 108°]", "Li": "6 S (2 at 2.84 and 4 at 2.89 Å) [LiS₆ octahedron, angles 84 to 96°]", "Pa": "6 S at 2.75 Å [PaS₆ octahedron, angles 83 to 94°]", "S1": "2 Pa at 2.75 Å, 1 Li at 2.84 Å and 3 Rb (1 at 3.27 and 2 at 3.30 Å)", "S2": "2 Pa at 2.75 Å, 1 Li at 2.89 Å and 3 Rb (1 at 3.29, 1 at 3.34 and 1 at 3.35 Å)"}, "shortest_distances_of_other_pairs_Å": {"Rb–Rb": 3.9}, "lowest_mixture_of_other_formulas": [{"formula": "Rb2PaS3", "space_group": "C2/m", "share_of_atoms": 0.5, "formation_energy_eV_per_atom": -1.767, "structure_is_from": "Alexandria"}, {"formula": "RbLiPaS3", "space_group": "Cmcm", "share_of_atoms": 0.5, "formation_energy_eV_per_atom": -1.779, "structure_is_from": "OQMD"}], "energy_above_that_mixture_meV_per_atom": 15}, "notes_on_the_results": {"notes": ["Through its 6 S, Li shares edges with 6 Pa. Through its 6 S, Pa shares edges with 3 Li and 3 Pa. That count leaves out Rb.", "The band gap is indirect, from the zone-boundary point k = (0, 1, 0) to the zone-boundary point k = (0.5, 0.5, −0.5). The least direct gap lies at the zone-boundary point k = (0.5, 0.5, −0.5). r²SCAN puts the filled 5f levels of protactinium too high and the empty ones too low, so the real gap may be much wider than r²SCAN's. Here k is in the reciprocal axes of the conventional cell.", "Spin–orbit coupling changes the gap by at most a third, and on average narrows the direct gaps by under a third of the least one, so the bands are taken not to be inverted by it."]}, "run_times": {"relaxation_and_ground_state": ["The learned potential PET-MAD, first guess at the structure, which DFT may not use (12 atoms): 11 s on 4 vCPUs (Intel Xeon).", "r²SCAN+rVV10 single point, 6 runs (12 atoms): from 22 s (36 k-points, light settings) to 48 s (36 k-points, spin-polarised, light settings) on 4 vCPUs (Intel Xeon), summing to 3.3 min.", "r²SCAN+rVV10 single point, 9 runs (spin-polarised): from 9 s (24 atoms, 18 k-points, light settings) to 28 s (12 atoms, 192 k-points) on 16 vCPUs, summing to 2.5 min.", "r²SCAN+rVV10 relaxation, 4 runs (12 atoms, spin-polarised): from 26 s (108 k-points, 2 steps) to 41 s (80 k-points, 7 steps) on 16 vCPUs (Intel Xeon), summing to 2.2 min.", "r²SCAN+rVV10 single point with band energies, 3 runs (12 atoms, spin-polarised): from 11 s (36 k-points, bands at 10 k-points) to 58 s (120 k-points, bands at 129 k-points) on 16 vCPUs, summing to 82 s.", "r²SCAN+rVV10+SOC single point with band energies, 2 runs (12 atoms, 36 k-points): 38 s (with a search for the band edges over many further k-points) and 41 s (bands at 10 k-points) on 16 vCPUs (Intel Xeon).", "Together these used 2.2 vCPU-hours."]}}